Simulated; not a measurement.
{"formula": "MgGa3Al", "space_group": "Cmce", "property": "plasma frequency and Fermi velocity", "method": {"name": "r²SCAN", "program": "The DFT code and BoltzTraP2 26.3.1", "known_error": "In our tests on 28 metals, its plasma frequencies missed the measured ones by 13% in the median and were mostly too high, most of all in the magnets Fe and FeSn, at 1.7 and 2.6 times the measured."}, "notes": ["BoltzTraP2 interpolated the bands from 4842 irreducible k-points. The sums over the Fermi surface are at 300 K, without spin–orbit coupling. The plasma frequency is Drude's, unscreened. All electrons are taken to have one mean free path λ, which isn't calculated. Correlations that make electrons heavier are left out."], "values": {"plasma_frequency_eV": 5.39, "rms_fermi_velocity_1e5_m_per_s": 8.21, "resistivity_times_mean_free_path_1e-16_ohm_m2": 14.8, "lowest_plasma_frequency_eV": 5.34, "highest_plasma_frequency_eV": 5.47, "resistivity_times_mean_free_path_along_best_axis_1e-16_ohm_m2": 14.1, "resistivity_times_mean_free_path_along_worst_axis_1e-16_ohm_m2": 15.3}, "structure": {"cell": {"a": 9.258, "b": 10.587, "c": 7.476}, "sites": [["Mg", "8f", 0, 0.2264, 0.1011], ["Ga", "8f", 0, 0.0373, 0.8356], ["Ga", "16g", 0.1666, 0.1071, 0.3926], ["Al", "8e", 0.25, 0.3612, 0.25]], "relaxed_in": "r²SCAN", "starting_structure": "a calculated one from the Alexandria database"}, "ground_state": {"method": "r²SCAN", "program": "dft", "energy_above_hull_meV_per_atom": 112, "magnetic_order": "none"}, "notes_on_the_results": {"notes": ["The plasma frequency is 5.47 eV along a, 5.36 along b and 5.34 along c, with a root mean square of 5.39. On their own k-mesh, these sums have 0.30 states per eV and atom at the Fermi level.", "The resistivity times λ is 14.1 × 10⁻¹⁶ Ω m² along a, 15.1 along b and 15.3 along c, with a harmonic mean of 14.8."]}, "run_times": {"this_property": ["r²SCAN single point with band energies, 14 runs (20 atoms, 144 k-points): from 9 s (bands at 45 k-points) to 3.9 min (bands at 1,614 k-points) on 16 vCPUs, summing to 14 min.", "BoltzTraP2, band interpolation and Boltzmann transport, 5 runs (20 atoms): from 4 s (8 bands, 45 irreducible k-points) to 19 s (9 bands, 1,745 irreducible k-points) on 4 vCPUs (AMD EPYC), summing to 44 s.", "BoltzTraP2, band interpolation and Boltzmann transport (20 atoms, 9 bands, 4,842 irreducible k-points): 88 s on 32 vCPUs (AMD EPYC).", "Together these used 4.6 vCPU-hours."]}}